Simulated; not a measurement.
{"formula": "Ta1.5Nb0.5O5", "space_group": "C2/c", "property": "random alloy", "of": {"alloy": "(Ta1-xNbx)2O5", "x": 0.25}, "method": {"name": "r²SCAN on a special quasirandom cell of 112 atoms, at 0 K and without the entropy of mixing; the gap is HSE06's without spin–orbit coupling, self-consistent on one k-point, plus what a dense mesh adds in the end members, and with degenerate band edges averaged", "program": "The DFT code, and icet 4.0 for the arrangement", "known_error": "In our tests on 35 oxides of early transition metals to which it gave over 4 eV, HSE06's gap was always wider than the measured one, mostly an edge of absorption, by 1.0 eV on average."}, "notes": ["The distances are means over each shared site's 6 nearest atoms.", "The formation energy is relative to bcc Ta, bcc Nb and O₂ molecules.", "Our list of phases has no other structure of this formula, so none was compared.", "Coordinates of k are in the reciprocal axes of the conventional cell."], "caution": "Some of these results are doubtful; see the notes after them.", "values": {"band_gap_eV": 4.42, "band_gap_with_spin_orbit_eV": 4.41, "gap_type": null, "bowing_at_this_x_eV": null, "end_members_gaps_in_this_structure_eV": {"Ta2O5": 4.73, "Nb2O5": 4.07}, "mixing_energy_meV_per_atom": 0.7, "interaction_parameter_eV_per_shared_site": 0.013, "formation_energy_eV_per_atom": -3.039, "density_g_per_cm3": 7.87, "volume_Å3_per_atom": 12.0, "volume_above_vegards_law_percent": 0.0, "mean_nearest_neighbour_distances_Å": {"Ta–O": 2.0, "Nb–O": 2.01}}, "structure": {"cell": {"a": 12.816, "b": 4.873, "c": 5.543, "beta": 103.97}, "sites": [[{"Ta": 0.75, "Nb": 0.25}, "8f", 0.1403, 0.2453, 0.2622], ["O", "4e", 0, 0.1038, 0.25], ["O", "8f", 0.1102, 0.4456, 0.9749], ["O", "8f", 0.205, 0.0705, 0.6277]], "relaxed_in": "r²SCAN", "starting_structure": "one between the relaxed Ta2O5 and Nb2O5, both begun in the structure of Ta2O5, which is a calculated one from the Open Quantum Materials Database"}, "ground_state": {"method": "r²SCAN", "program": "dft", "energy_above_hull_meV_per_atom": 3}, "notes_on_the_results": {"notes": ["The conduction bottom has only 48% of its weight at zone-boundary point k = (0.5, 0.5, 0), unlike an end member's, so the gap counts as neither direct nor indirect. It may be narrower in a larger cell.", "The bowing has no value, since a band edge is unlike the end members'. Taken as they stand, the gaps would give 1.16 eV.", "That figure is of the gap from Γ to zone-boundary point k = (0.5, 0.5, 0), which is 4.78 eV in Ta2O5 and 4.22 in Nb2O5.", "The structure is the supercell's average, in Ta2O5's symmetry, and the atoms lie up to 0.06 Å from its sites. A learned potential took the relaxation's first steps, and DFT finished it."]}, "run_times": {"this_property": ["r²SCAN single point, 7 runs (14 atoms): from 5 s (48 k-points) to 28 s (60 k-points, spin-polarised) on 4 vCPUs (Intel Xeon), summing to 1.8 min.", "r²SCAN relaxation, 3 runs: from 11 s (14 atoms, 60 k-points, 8 steps) to 9.1 min (112 atoms, 2×2×2 k-mesh, 8 steps) on 16 vCPUs, summing to 9.5 min.", "r²SCAN single point with band energies, 2 runs (14 atoms, 60 k-points): 6 s (bands at 134 k-points) and 9 s (bands at 135 k-points) on 16 vCPUs.", "r²SCAN single point with band energies, 7 runs: from 7 s (14 atoms, 60 k-points, bands at 17 k-points) to 17 min (112 atoms, 1 k-point, bands at 9 k-points) on 4 vCPUs (Intel Xeon), summing to 19 min.", "r²SCAN+SOC single point with band energies, 2 runs: 28 s (14 atoms, 48 k-points, bands at 12 k-points) and 9.9 min (112 atoms, 1 k-point, bands at 2 k-points) on 16 vCPUs.", "r²SCAN+SOC single point with band energies, 2 runs (14 atoms, 8 k-points, bands at 7 k-points): 98 s to 2.0 min each on 4 vCPUs (Intel Xeon).", "The learned potential PET-MAD, first guess at the structure, which DFT may not use (14 atoms): 10 s on 4 vCPUs (Intel Xeon).", "The learned potential PET-MAD, relaxations of the shaken end members, with the choice of their supercell (112 atoms): 32 s on 4 vCPUs (Intel Xeon).", "HSE06 single point with band energies, 4 runs (14 atoms, bands at 7 k-points): from 49 s (8 k-points) to 3.3 min (36 k-points) on 16 vCPUs (Intel Xeon), summing to 6.6 min.", "icet and the learned potential PET-MAD, search for a special quasirandom structure, and its relaxation to start DFT from (112 atoms): 36 s on 4 vCPUs (Intel Xeon).", "HSE06 single point with unfolded bands, 2 runs (112 atoms, 1 k-point): 17 min (bands at 1 k-point) and 26 min (bands at 6 k-points) on 16 vCPUs.", "Together these used 20 vCPU-hours.", "Of these, the runs added for a random alloy's supercell used 20 vCPU-hours.", "Its runs, timed or not, include those on its pure end members."]}}